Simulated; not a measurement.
{"formula": "Pd4Au3Bi2", "space_group": "C2/m", "property": "Mössbauer parameters", "of": {"nucleus": "197Au"}, "method": {"name": "r²SCAN", "program": "dft", "known_error": "Those of linear gold(I) were 11 to 38% too small, and those of square-planar gold(III) up to 1.9 mm/s off, most of all where the measured one is near zero."}, "notes": ["Spin–orbit coupling is left out, which can move the gradients at and beside Au and Bi. In our tests it moved some heavy elements' by next to nothing, and Bi's in Bi₂Se₃ by over half."], "structure": {"cell": {"a": 8.045, "b": 4.628, "c": 8.817, "beta": 90.26}, "sites": [["Pd", "4i", 0.0003, 0, 0.3345], ["Pd", "4i", 0.3336, 0, 0.1187], ["Au", "2a", 0, 0, 0], ["Au", "4i", 0.3336, 0, 0.4507], ["Bi", "4i", 0.3331, 0, 0.7878]], "relaxed_in": "r²SCAN", "starting_structure": "a calculated one from the Alexandria database"}, "values": {"sites": {"Au1": {"isomer_shift_mm_per_s": null, "quadrupole_splitting_mm_per_s": 0.3, "Vzz_1e21_V_per_m2": 2.81, "asymmetry": 0.03, "Vzz_axis": "along c (towards a neighbouring Pd)"}, "Au2": {"isomer_shift_mm_per_s": null, "quadrupole_splitting_mm_per_s": 0.91, "Vzz_1e21_V_per_m2": 8.6, "asymmetry": 0.02, "Vzz_axis": "along c (along its bonds to Bi and Pd)"}}}, "ground_state": {"method": "r²SCAN", "program": "dft", "energy_above_hull_meV_per_atom": 59, "magnetic_order": "none"}, "notes_on_the_results": {"notes": ["The parameters are for atoms at rest. Velocities are for the γ ray of 77.3 keV. The splitting has the sign of eQVzz, for the ground level's tabulated quadrupole moment Q of +547 mb (Stone, IAEA, INDC(NDS)-0833, 2021). A site's number counts its element's sites in the structure's order.", "At Au1 the isomer shift comes out as +0.32 mm/s.", "At Au2 the isomer shift comes out as +0.28 mm/s.", "By Löwdin's projections in the DFT code, Au1's d orbitals hold 9.75 electrons, and dxy + dx²−y² − (dxz + dyz)/2 − dz² is 0.00, with z along the axis of Vzz; Au2's d orbitals hold 9.75 electrons, and dxy + dx²−y² − (dxz + dyz)/2 − dz² is +0.01, with z along the axis of Vzz. These counts move charge from anions to cations, so they compare only between sites with like neighbours, and to about 0.03 electron. A positive imbalance makes Vzz more positive, but uneven p orbitals, which aren't counted, often outweigh it.", "The isomer shift is against a source in Pt, from the density at the nucleus by a straight line that is fitted to the measured shifts of 12 sites. It misses those by nearly a fifth of their range, so the shift isn't given as a value.", "The remaining notes are on the crystal's structure and ground state.", "The crystal's structure is within 0.1 Å of space group P-3m1."]}, "run_times": {"this_property": ["r²SCAN single point with electric field gradients (9 atoms, 2,400 k-points): 41 s on 16 vCPUs (Intel Xeon).", "r²SCAN single point with electric field gradients on a coarser k-mesh as a check (9 atoms, 1,176 k-points): 1.8 min on 4 vCPUs (Intel Xeon).", "r²SCAN single point (9 atoms, 605 k-points): 19 s on 16 vCPUs (AMD EPYC).", "Together these used 23 vCPU-minutes."]}}